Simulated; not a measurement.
{"formula": "Na2GeIr2S6", "space_group": "C2/m", "property": "electric field gradients and quadrupole couplings", "method": {"name": "r²SCAN", "program": "dft", "known_error": "These runs use's own PAW data, which differ from the ground state's."}, "notes": ["The gradients are for atoms at rest. Vzz is the tensor's principal value of largest size. A coupling is the size of eQVzz/h, for the isotope's tabulated quadrupole moment Q (Stone, IAEA, INDC(NDS)-0833, 2021). A site's number counts its element's sites in the structure's order.", "Spin–orbit coupling is left out, which can move the gradients at and beside Ir. In our tests it moved some heavy elements' by next to nothing, and Bi's in Bi₂Se₃ by over half.", "The remaining notes are on the crystal's structure and ground state.", "The gap in r²SCAN is typically 20 to 30% too narrow, by our tests."], "structure": {"cell": {"a": 6.151, "b": 10.737, "c": 6.833, "beta": 107.48}, "sites": [["Na", "4g", 0, 0.1651, 0], ["Ge", "2c", 0, 0, 0.5], ["Ir", "4h", 0, 0.3328, 0.5], ["S", "4i", 0.2766, 0, 0.3109], ["S", "8j", 0.2337, 0.1717, 0.6903]], "relaxed_in": "r²SCAN", "starting_structure": "a calculated one from the Alexandria database"}, "values": {"sites": {"Na": {"Vzz_1e21_V_per_m2": -0.28, "asymmetry": 0.34, "isotope": "23Na", "quadrupole_coupling_size_MHz": 0.709, "highest_NQR_line_MHz": 0.361}, "Ge": {"Vzz_1e21_V_per_m2": 6.19, "asymmetry": 0.47, "isotope": "73Ge", "quadrupole_coupling_size_MHz": 29.3, "highest_NQR_line_MHz": 4.8}, "Ir": {"Vzz_1e21_V_per_m2": 7.78, "asymmetry": 0.29, "Vzz_axis": "at 62° to its shortest bond (to S)", "isotope": "191Ir", "quadrupole_coupling_size_MHz": 153, "highest_NQR_line_MHz": 77.8}, "S1": {"Vzz_1e21_V_per_m2": -5.88, "asymmetry": 0.37, "isotope": "33S", "quadrupole_coupling_size_MHz": 9.86, "highest_NQR_line_MHz": 5.04}, "S2": {"Vzz_1e21_V_per_m2": -5.93, "asymmetry": 0.08, "isotope": "33S", "quadrupole_coupling_size_MHz": 9.95, "highest_NQR_line_MHz": 4.98}}}, "ground_state": {"method": "r²SCAN", "program": "dft", "energy_above_hull_meV_per_atom": 0, "magnetic_order": "none"}, "notes_on_the_results": {"notes": ["By Löwdin's projections in the DFT code, Ir's d orbitals hold 7.82 electrons, and dxy + dx²−y² − (dxz + dyz)/2 − dz² is −0.04, with z along the axis of Vzz. These counts move charge from anions to cations, so they compare only between sites with like neighbours, and to about 0.03 electron. A positive imbalance makes Vzz more positive, but uneven p orbitals, which aren't counted, often outweigh it.", "The gradient at Ir is less sure than the known error says."]}, "run_times": {"this_property": ["r²SCAN single point with electric field gradients (11 atoms, 180 k-points): 55 s on 4 vCPUs (Intel Xeon).", "r²SCAN single point (11 atoms, 180 k-points): 23 s on 4 vCPUs (Intel Xeon).", "Together these used 5.2 vCPU-minutes."]}}